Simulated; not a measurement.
{"formula": "Bi2Ti2O7", "space_group": "Fd-3m", "property": "Seebeck coefficient against doping and temperature", "of": {"carriers": "electrons"}, "method": {"name": "Boltzmann equation at a constant relaxation time, on HSE06's bands with spin–orbit coupling, as our own script fitted them to its levels and r²SCAN's", "program": "The DFT code and BoltzTraP2 26.3.1", "known_error": "In our only tests with gaps over 1 eV in r²SCAN, on three oxides and TiCoSb, whose gaps reach 2.2 eV, it fell short of all 14 measured coefficients, typically by a third."}, "notes": ["BoltzTraP2 interpolated the bands from 71 k-points that symmetry leaves distinct, and misses further points near the edges by about 1 meV.", "Each mass is that of one parabolic band with as many electrons and the same conductivity or Seebeck coefficient.", "While one sign of carrier conducts, the coefficient depends on how the relaxation time changes with energy, and not on its length. The second set of values has scattering in proportion to the density of states, which in doped crystals missed measurements by more, nearly always falling short, and sometimes had the wrong sign.", "Doping only moves the Fermi level in the static crystal's bands, which is crude at 10²¹ per cm³. Phonon drag and polarons are left out, and whether the crystal can be so doped or so heated isn't calculated.", "The remaining notes are on the crystal's structure and ground state.", "With spin–orbit coupling a gap in r²SCAN is usually too narrow, so it needn't be nearer the real one than the gap without."], "caution": "Some of these results are doubtful; see the notes after them.", "values": {"net_doping_per_cm3": [1e+18, 1e+19, 1e+20, 1e+21], "seebeck_coefficient_microvolt_per_K": {"300 K": [-621, -424, -236, -97], "600 K": [-731, -533, -337, -154], "900 K": [-777, -579, -381, -188]}, "seebeck_coefficient_with_scattering_by_density_of_states_microvolt_per_K": {"300 K": [-540, -342, -153, -17], "600 K": [-663, -465, -270, -112], "900 K": [-735, -537, -341, -164]}, "conductivity_over_relaxation_time_1e18_per_ohm_m_s": {"300 K": [0.024, 0.24, 2.2, 15], "600 K": [0.014, 0.14, 1.3, 11], "900 K": [0.01, 0.1, 1.0, 8.9]}, "fermi_level_above_the_conduction_band_bottom_eV": {"300 K": [-0.12, -0.06, 0.0, 0.09], "600 K": [-0.32, -0.2, -0.08, 0.05], "900 K": [-0.54, -0.37, -0.19, 0.01]}, "conductivity_mass_in_electron_masses": {"300 K": [1.2, 1.2, 1.3, 1.9], "600 K": [2.0, 2.0, 2.1, 2.6], "900 K": [2.7, 2.7, 2.8, 3.2]}, "seebeck_mass_in_electron_masses": {"300 K": [2.7, 2.7, 2.8, 3.5], "600 K": [3.1, 3.1, 3.2, 3.2], "900 K": [3.0, 3.0, 3.0, 2.9]}, "highest_power_factor_over_relaxation_time_1e10_W_per_m_K2_s": {"300 K": 16, "600 K": 26, "900 K": 32}, "doping_at_that_power_factor_per_cm3": {"300 K": 4e+20, "600 K": 7e+20, "900 K": 1e+21}, "seebeck_coefficient_at_that_power_factor_microvolt_per_K": {"300 K": -140, "600 K": -180, "900 K": -188}, "gap_of_these_bands_eV": 3.38}, "structure": {"origin_choice": 2, "cell": {"a": 10.322}, "sites": [["Bi", "16c", 0, 0, 0], ["Ti", "16d", 0.5, 0.5, 0.5], ["O", "8a", 0.125, 0.125, 0.125], ["O", "48f", 0.4264, 0.125, 0.125]], "relaxed_in": "r²SCAN", "starting_structure": "a calculated one from the Materials Project"}, "ground_state": {"method": "r²SCAN", "program": "dft", "energy_above_hull_meV_per_atom": 56, "magnetic_order": "none"}, "notes_on_the_results": {"notes": ["The bands are r²SCAN's, corrected by a fit to HSE06's own levels at 33 k-points. Near the edges the fit misses a point that is left out of it by about 6 meV, on average.", "The bands have a gap of 3.38 eV, against a gap of 2.63 eV in r²SCAN with spin–orbit coupling.", "Within 0.3 eV of their bottom, the conduction bands have minima at L (4 valleys) and at X (3 valleys, shared by 2 bands, 0.09 eV higher). Valleys with a barrier of under 15 meV between them count as one.", "The highest power factor is sought among the dopings of 10¹⁷ to 10²¹ per cm³ that give the coefficient the carriers' own sign, and leave the Fermi level within 0.5 eV of the gap. At 900 K it is still rising at one of those limits.", "The remaining notes are on the crystal's structure and ground state.", "Another structure of this formula, one from the Materials Project in space group Pna2_1, lies 38 meV per atom below the crystal.", "Without spin–orbit coupling, a wide gap in r²SCAN of an oxide of Bi is typically within about 10% of the measured edge of absorption."]}, "run_times": {"this_property": ["r²SCAN+SOC single point with band energies, 6 runs (22 atoms, 4×4×4 k-mesh): from 8 s (bands at 3 k-points) to 27 s (bands at 53 k-points) on 16 vCPUs (AMD EPYC), summing to 80 s.", "Gaussian-process model of a hybrid's correction to the bands, 3 runs: 1 to 2 s each on 4 vCPUs (AMD EPYC), summing to 5 s.", "HSE06+SOC single point with band energies, 4 runs (22 atoms, 16 k-points, light settings): from 58 s (bands at 6 k-points) to 2.0 min (bands at 9 k-points) on 32 vCPUs, summing to 5.7 min.", "BoltzTraP2, band interpolation and Boltzmann transport (22 atoms, 20 bands, 71 irreducible k-points): 8 s on 4 vCPUs (AMD EPYC).", "BoltzTraP2, band interpolation and search for valleys (22 atoms, 20 bands, 71 irreducible k-points): 2 s on 4 vCPUs (AMD EPYC).", "Together these used 3.4 vCPU-hours."]}}